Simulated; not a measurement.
{"formula": "K3Y2TiS6", "space_group": "C2/m", "property": "magnetic ground state among collinear orders", "method": {"name": "r²SCAN", "program": "dft", "known_error": "On insulators without a U in our tests, it told rightly whether a magnet has a net moment or is an antiferromagnet in 124 of 135, missed measured ordered moments by 0.4 μB on average, and gave an order to 9 of 22 that really have none. Its competing phases and elements may have used any of our builds. Put on one zero, their energies agreed within 0.13 meV per atom in nine of ten, but about one magnetic run in fifty ended in another state."}, "notes": ["The moments are spins alone, and a site's is that within a sphere whose radius is about 0.4 of its atom's shortest bond."], "caution": "Some of these results are doubtful; see the notes after them.", "values": {"magnetic_order": "antiferromagnetic", "kind_of_order_is_decided_in_this_method": false, "net_moment_μB_per_formula_unit": 0.0, "site_moments_μB": {"Ti": [0.82, -0.82]}, "list_of_orders": [{"order": "the ground state's order (spins opposed in none of the Ti–Ti pairs at 6.80 Å, none at 6.83 Å and all at 7.63 Å)", "energy_meV_per_magnetic_atom": -0.4}, {"order": "parallel spins", "energy_meV_per_magnetic_atom": 0}, {"order": "spins opposed in all of the Ti–Ti pairs at 6.80 Å, half at 6.83 Å and none at 7.63 Å", "energy_meV_per_magnetic_atom": 0.0}, {"order": "spins opposed in none of the Ti–Ti pairs at 6.80 Å, all at 6.83 Å and all at 7.63 Å", "energy_meV_per_magnetic_atom": 0.4}]}, "structure": {"cell": {"a": 6.804, "b": 11.84, "c": 7.634, "beta": 107.18}, "sites": [["K", "2a", 0, 0, 0], ["K", "4g", 0, 0.3313, 0], ["Y", "4h", 0, 0.1686, 0.5], ["Ti", "2d", 0, 0.5, 0.5], ["S", "4i", 0.2539, 0, 0.694], ["S", "8j", 0.2257, 0.3416, 0.6991]], "relaxed_in": "r²SCAN", "starting_structure": "a calculated one from the Alexandria database"}, "ground_state": {"method": "r²SCAN", "program": "dft", "energy_above_hull_meV_per_atom": 41}, "notes_on_the_results": {"notes": ["By their coarse meshes of k-points, the list's energies can be several meV off.", "The lowest orders that were compared lie within 1 meV per magnetic atom of each other, so in this method the crystal would order only below about 10 K, if at all, unless other pairs of spins couple more strongly.", "The magnetic order is undecided, since the lowest states are too close to rank with confidence. One of them has a net moment of 1.0 μB per formula unit, and the values are for another. Spins are parallel out to 6.83 Å, and opposed in all of the Ti–Ti pairs at 7.63 Å and in all at 8.60 Å. The spins form alternating (001) layers, 7.3 Å apart. With its spins parallel, the net moment is 1.00 μB per formula unit, which counts the spin outside the spheres too.", "This is the lowest state found from seven collinear starts. The list's distances and energies, per Ti, are from rougher runs with fewer k-points, on the structure relaxed from parallel spins. With the full k-points, and relaxed only where that promised a gain, this state lies 0.4 meV per Ti below parallel spins. Relaxing this order promised next to no gain, so its structure is the one to which the parallel start relaxed. The gap depends on the order: in r²SCAN and on the same k-points, another state, with a net moment of 1.0 μB per formula unit, has a gap that is 0.11 eV narrower. The list leaves out further states, from +0.5 up.", "Without a U, the gap in r²SCAN of a compound with moments on an open d shell can be several times too narrow."]}}